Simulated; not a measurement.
{"material": "InSe on MoS₂", "family": "stacked monolayers of unlike semiconductors", "design": {"first": "MoS2", "second": "InSe"}, "what": "The band offsets of one monolayer on another. The barrier for an electron is the second sheet's conduction edge less the first's, and for a hole the first's valence edge less the second's. Where a sheet's two faces are of different elements, the one named last faces the other sheet. A polar sheet's free structure may be given either way up. No sheet's stability was tested. Structures are Cartesian, in Å.", "method": "Each free sheet is relaxed in r²SCAN+rVV10 within its structure type, after a rough relaxation in PBEsol. Its band edges against the vacuum are HSE06's, with r²SCAN's shift by spin–orbit coupling. A slightly strained common cell, relaxed in r²SCAN+rVV10, adds the dipole that joining makes. It stands for a twisted or incommensurate stack, on which the spacing and binding depend. The sheets' mixing of states and screening of each other are left out, as are excitons, and an alloy is one ordered cell. All is in VASP, without spin polarisation.", "check_against_measurements": {"summary": "No barrier for electrons was scored against a measurement in this family. Five between dichalcogenides of Mo, W or Pt were missed by 0.07 eV on average (Baranowski 2017, Li 2021, Catanzaro 2023, Zhao 2024, Zhang 2025). The one that was found for another sheet, from MoS₂ into BN, is converted from two measurements for holes that disagree (Xing 2020, Huberich 2026), and the calculation is 1.3 eV under their mean. The barrier for holes failed its check, mostly through doubtful measurements that it missed by up to 2.8 eV, as from WSe₂ into SnS₂ (Zribi 2019). It was 0.4 to 0.5 eV too small into BN from three dichalcogenides (Ulstrup 2019, Sushko 2020, Magorrian 2022), and 0.4 too large from MoSe₂ into PbI₂ (Xiao 2020). From WS₂ into GaS it is 0.97 eV, against 0.58 for stoichiometric GaS and 0.92 for a sulphur-poor film (Lu 2021). The least change below is a guess from those misses. No binding energy was checked.", "properties": {"barrier for electrons": {"bar": "unchecked", "least_change_taken_as_resolved": "0.6 eV"}}, "failed": {"barrier for holes": "an error in a change of 1.12 eV, against a bar of 0.35 and 1.07 for predicting no change, mostly through three doubtful measurements among nine"}}, "caution": "Some of these results are doubtful; see the notes after them.", "first": {"name": "MoS2", "formula": "MoS2", "structure_type": "trigonal prisms, like MoS₂", "edges_against_the_facing_vacuum_eV": {"r2SCAN": {"valence": -6.111, "conduction": -4.344}, "HSE06": {"valence": -6.361, "conduction": -4.207}, "HSE06_with_spin_orbit_shift": {"valence": -6.286, "conduction": -4.212}}, "edges_in_this_cell's_zone": ["K", "K"], "gap_eV": 2.074, "least_direct_gap_eV": 2.074, "vacuum_rise_from_far_to_facing_side_eV": 0.0, "before_relaxing": {"symbols": ["S", "Mo", "S"], "cell": [[3.1571, 0.0, 0.0], [-1.57855, 2.734129, 0.0], [0.0, 0.0, 17.153204]], "positions": [[-0.0, 1.822753, 7.0], [0.0, 0.0, 8.576602], [-0.0, 1.822753, 10.153204]]}, "relaxed": {"symbols": ["S", "Mo", "S"], "cell": [[3.174149, 0.0, 0.0], [-1.587075, 2.748894, 0.0], [0.0, 0.0, 17.111484]], "positions": [[-0.0, 1.832596, 7.0], [-0.0, 0.0, 8.555742], [-0.0, 1.832596, 10.111484]]}}, "second": {"name": "InSe", "formula": "InSe", "structure_type": "like GaSe, with pairs of bonded cations", "edges_against_the_facing_vacuum_eV": {"r2SCAN": {"valence": -6.247, "conduction": -4.191}, "HSE06": {"valence": -6.51, "conduction": -4.098}, "HSE06_with_spin_orbit_shift": {"valence": -6.481, "conduction": -4.092}}, "edges_in_this_cell's_zone": ["0.26 Å⁻¹ from Γ", "Γ"], "gap_eV": 2.388, "least_direct_gap_eV": 2.426, "vacuum_rise_from_far_to_facing_side_eV": 0.0, "before_relaxing": {"symbols": ["Se", "In", "In", "Se"], "cell": [[4.0348, 0.0, 0.0], [-2.0174, 3.494239, 0.0], [0.0, 0.0, 19.238218]], "positions": [[0.0, 2.329493, 7.0], [0.0, 0.0, 8.199109], [0.0, 0.0, 11.039109], [0.0, 2.329493, 12.238218]]}, "relaxed": {"symbols": ["Se", "In", "In", "Se"], "cell": [[4.011502, 0.0, 0.0], [-2.005751, 3.474063, 0.0], [0.0, 0.0, 19.338105]], "positions": [[-0.0, 2.316042, 7.0], [-0.0, 0.0, 8.276036], [-0.0, 0.0, 11.062069], [-0.0, 2.316042, 12.338105]]}}, "alignment": "type I, with both carriers lowest in MoS₂", "barriers_from_first_into_second_eV": {"electron": 0.111, "hole": 0.203}, "stack": {"principal_strains": [[-0.0221, -0.0221], [0.0236, 0.0236]], "spacing_A": 3.489, "rigid_binding_meV_per_A2": 14.26, "rise_of_second_sheet_by_the_dipole_eV": -0.008, "before_relaxing": {"symbols": ["S", "Mo", "S", "S", "Mo", "S", "S", "Mo", "S", "S", "Mo", "S", "S", "Mo", "S", "S", "Mo", "S", "S", "Mo", "S", "Se", "In", "In", "Se", "Se", "In", "In", "Se", "Se", "In", "In", "Se", "Se", "In", "In", "Se"], "cell": [[8.212648, 0.0, 0.0], [-4.106323, 7.112361, 0.0], [0.0, 0.0, 25.788589]], "positions": [[3.519706, 0.677368, 7.0], [5.279559, 1.016052, 8.555742], [3.519706, 0.677368, 10.111484], [2.933089, 3.725523, 7.0], [4.692942, 4.064206, 8.555742], [2.933089, 3.725523, 10.111484], [0.586618, 1.69342, 7.0], [2.346471, 2.032103, 8.555742], [0.586618, 1.69342, 10.111484], [2.346471, 6.773678, 7.0], [0.0, 0.0, 8.555742], [2.346471, 6.773678, 10.111484], [0.0, 4.741575, 7.0], [1.759853, 5.080258, 8.555742], [0.0, 4.741575, 10.111484], [5.866177, 2.709471, 7.0], [-0.586617, 3.048155, 8.555742], [5.866177, 2.709471, 10.111484], [-2.933088, 5.757626, 7.0], [-1.173235, 6.09631, 8.555742], [-2.933088, 5.757626, 10.111484], [0.31, 2.540787, 18.788589], [-1.743162, 3.726181, 17.512553], [-1.743162, 3.726181, 14.72652], [0.31, 2.540787, 13.450484], [4.416324, 2.540787, 18.788589], [2.363162, 3.726181, 17.512553], [2.363162, 3.726181, 14.72652], [4.416324, 2.540787, 13.450484], [-1.743162, 6.096968, 18.788589], [0.31, 0.17, 17.512553], [0.31, 0.17, 14.72652], [-1.743162, 6.096968, 13.450484], [2.363162, 6.096968, 18.788589], [4.416324, 0.17, 17.512553], [4.416324, 0.17, 14.72652], [2.363162, 6.096968, 13.450484]]}, "relaxed": {"symbols": ["S", "Mo", "S", "S", "Mo", "S", "S", "Mo", "S", "S", "Mo", "S", "S", "Mo", "S", "S", "Mo", "S", "S", "Mo", "S", "Se", "In", "In", "Se", "Se", "In", "In", "Se", "Se", "In", "In", "Se", "Se", "In", "In", "Se"], "cell": [[8.212648, 0.0, 0.0], [-4.106323, 7.112361, 0.0], [0.0, 0.0, 25.912898]], "positions": [[3.518537, 0.675852, 7.005927], [5.278754, 1.018763, 8.581767], [3.520915, 0.67698, 10.16969], [2.932392, 3.725688, 7.006311], [4.692009, 4.06308, 8.58615], [2.929995, 3.727067, 10.169876], [0.588621, 1.69574, 7.001224], [2.347799, 2.031658, 8.585298], [0.588023, 1.684903, 10.155463], [2.343024, 6.773314, 7.0], [-0.000105, -0.001203, 8.574346], [2.347474, 6.78031, 10.151576], [-0.000571, 4.742849, 7.004091], [1.758858, 5.081034, 8.584112], [0.001301, 4.742313, 10.168954], [5.867362, 2.711922, 7.004463], [-0.584335, 3.048576, 8.58366], [5.871998, 2.710016, 10.16488], [-2.930422, 5.753972, 7.003292], [-1.173848, 6.095849, 8.587679], [-2.940398, 5.757426, 10.161344], [0.309545, 2.540716, 18.911536], [-1.74308, 3.724527, 17.683931], [-1.74618, 3.728704, 14.881375], [0.305089, 2.547589, 13.654903], [4.41682, 2.540613, 18.912898], [2.364946, 3.723348, 17.684549], [2.36326, 3.724647, 14.885367], [4.412502, 2.540674, 13.647034], [-1.742594, 6.097135, 18.911572], [0.311958, 0.168404, 17.684173], [0.311284, 0.171031, 14.87965], [-1.738514, 6.099605, 13.64799], [2.36374, 6.096747, 18.911138], [4.418466, 0.169627, 17.684147], [4.41513, 0.171895, 14.882182], [2.362461, 6.088777, 13.659349]]}}, "notes_on_the_results": {"warnings": ["One barrier is too near zero for this method to settle the type of alignment."]}, "run_times": ["r²SCAN+rVV10 relaxation of a free sheet in VASP, on 10×10 k-points (3 atoms): 214 s on 16 vCPUs (AMD EPYC).", "r²SCAN and HSE06 bands of a free sheet in VASP, on 18×18 k-points (3 atoms): 207 s on 16 vCPUs (AMD EPYC).", "r²SCAN bands of a free sheet with spin–orbit coupling in VASP, on 36×36 k-points (3 atoms): 238 s on 16 vCPUs (AMD EPYC).", "r²SCAN+rVV10 relaxation of a free sheet in VASP, on 8×8 k-points (4 atoms): 367 s on 16 vCPUs (AMD EPYC).", "r²SCAN and HSE06 bands of a free sheet in VASP, on 12×12 k-points (4 atoms): 353 s on 16 vCPUs (AMD EPYC).", "r²SCAN bands of a free sheet with spin–orbit coupling in VASP, on 24×24 k-points (4 atoms): 667 s on 16 vCPUs (AMD EPYC).", "r²SCAN+rVV10 search for the stack's spacing in VASP, on 3×3 k-points (37 atoms): 3,389 s on 16 vCPUs (Intel Xeon).", "r²SCAN+rVV10 relaxation of the stack in VASP, on 3×3 k-points (37 atoms): 2,346 s on 16 vCPUs (AMD EPYC).", "r²SCAN+rVV10 energy and dipole of the stack in VASP, on 3×3 k-points (37 atoms): 1,043 s on 16 vCPUs (AMD EPYC).", "r²SCAN+rVV10 energy and dipole of the stack's lower sheet in VASP, on 3×3 k-points (21 atoms): 386 s on 16 vCPUs (Intel Xeon).", "r²SCAN+rVV10 energy and dipole of the stack's upper sheet in VASP, on 3×3 k-points (16 atoms): 338 s on 16 vCPUs (AMD EPYC)."]}